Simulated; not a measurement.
{"formula": "FeInO3", "space_group": "P6_3/mmc", "property": "surface energy and band edges", "of": {"face": "(1 0 -1 1)", "termination": "half a plane of In, with 2 O at 0.71 Å beneath it as cut"}, "method": {"name": "r²SCAN+U (U = 2.5 eV on Fe) on a slab, with HSE06 for the band edges that are marked so", "program": "dft", "known_error": "Magnets with a gap are untested, and on ten faces of other crystals ionisation energies were on average 0.8 eV too low in r²SCAN and 0.4 eV off in HSE06, and up to 1.7 and 1.1 too low. No slab in those tests had a U."}, "notes": ["The slab was started in the crystal's magnetic order, and no other was tried at the face.", "The band edges are the crystal's own, and leave out the face's states in the gap.", "The moments are sizes, for each element's outermost atoms, however deep those lie. Each is within a sphere whose radius is about 0.4 of its atom's shortest bond, so a change in that bond at the face changes the value by that alone.", "The cut leaves half of one plane on each side, and a face that ends in a whole plane can have very different values.", "The cut breaks 11.9 In–O (2.19 to 2.20 Å) and 4.8 Fe–O (1.94 Å) bonds per nm², for the two new faces together.", "With a U, the d or f electrons at a face may have several states, and no other was sought.", "The slab is bare and stoichiometric. A learned potential (PET-OMat) chose its cut and starting positions, from which r²SCAN+U relaxed it, with its middle held. A reconstruction may have been missed.", "The remaining notes are on the crystal's structure and ground state.", "In our tests on oxides, the gap in r²SCAN with a U missed measured ones by 0.5 eV on average, and was about as often too wide as too narrow.", "r²SCAN+U can choose the wrong magnetic order, or give one to a crystal that really has none."], "caution": "Some of these results are doubtful; see the notes after them.", "values": {"surface_energy_J_per_m2": 1.48, "ionisation_energy_eV": 5.51, "electron_affinity_eV": 3.48, "ionisation_energy_hse06_eV": 6.11, "electron_affinity_hse06_eV": 3.04, "gap_at_face_eV": 1.49, "empty_surface_states_below_conduction_bottom_eV": 0.55, "tensile_surface_stress_averaged_over_directions_N_per_m": 1.0, "outer_atoms_move_out_from_slab_middle_A": {"In": -0.51}, "moment_within_spheres_of_topmost_atoms_μB": {"Fe": 3.67}, "their_moment_within_spheres_in_the_crystal_μB": {"Fe": 3.84}}, "structure": {"cell": {"a": 3.342, "c": 12.221}, "sites": [["Fe", "2c", "1/3", "2/3", 0.25], ["In", "2a", 0, 0, 0], ["O", "2b", 0, 0, 0.25], ["O", "4f", "1/3", "2/3", 0.0856]], "relaxed_in": "r²SCAN+U (U = 2.5 eV on Fe)", "starting_structure": "a measured one from the Crystallography Open Database", "slab": {"atoms": 240, "thickness_A": 16.9, "surface_cell": {"a": 6.68, "b": 25.12, "gamma": 90.0}}}, "ground_state": {"method": "r²SCAN+U", "program": "dft", "energy_above_hull_meV_per_atom": 11, "magnetic_order": "antiferromagnetic"}, "notes_on_the_results": {"notes": ["The surface stress isn't converged with thickness: a thinner slab gives 1.2 N/m.", "Another cut of this face gives 1.54 J/m².", "The remaining notes are on the crystal's structure and ground state.", "A non-collinear magnetic order, of which none was calculated, is likely to be lower.", "In its magnetic order, a distortion shifts atoms by up to 0.02 Å, which is averaged out in the structure that is given."]}, "run_times": {"this_property": ["The learned potential PET-OMat, first guess at the structure, which DFT may not use (40 atoms): 9 s on 4 vCPUs (AMD EPYC).", "The learned potential PET-OMat, screening and relaxations of candidate slabs, 5 runs: from 10 s (at most 96 atoms) to 9.1 min (at most 200 atoms, 5 faces) on 16 vCPUs (AMD EPYC), summing to 18 min.", "r²SCAN+U relaxation in a fixed cell (80 atoms, 6 k-points, spin-polarised, cell with vacuum, 6 steps): 95 s on 16 vCPUs (Intel Xeon).", "r²SCAN+U single point (80 atoms, 6 k-points, spin-polarised, cell with vacuum): 3.5 min on 4 vCPUs (Intel Xeon Platinum 8259CL).", "r²SCAN+U single point (40 atoms, 30 k-points, spin-polarised): 17 s on 16 vCPUs (AMD EPYC).", "r²SCAN+U relaxation in a fixed cell, 5 runs (spin-polarised, cell with vacuum): from 3.3 min (120 atoms, 6 k-points, 7 steps) to 19 min (240 atoms, 4 k-points, 9 steps) on 16 vCPUs, summing to 34 min.", "r²SCAN+U single point, 10 runs (spin-polarised): from 16 s (80 atoms, 2 k-points, cell with vacuum) to 14 min (240 atoms, 10 k-points, cell with vacuum) on 16 vCPUs, summing to 32 min.", "r²SCAN+U single point with band energies, 4 runs (spin-polarised): from 9 s (40 atoms, 18 k-points, bands at 1 k-point) to 16 min (240 atoms, 10 k-points, bands at 11 k-points, cell with vacuum) on 16 vCPUs (AMD EPYC), summing to 25 min.", "HSE06 single point, 3 runs (spin-polarised): from 41 s (40 atoms, 18 k-points) to 12 min (160 atoms, 2 k-points, cell with vacuum) on 16 vCPUs (AMD EPYC), summing to 15 min.", "r²SCAN+U single point, with its SCF unconverged (80 atoms, 12 k-points, spin-polarised, cell with vacuum): 26 min on 16 vCPUs (AMD EPYC).", "r²SCAN+U single point, unfinished (80 atoms, 12 k-points, spin-polarised, cell with vacuum): 8.3 h on 32 vCPUs (Intel Xeon).", "HSE06 single point, out of memory (160 atoms, 3 k-points, spin-polarised, cell with vacuum): 56 s on 16 vCPUs (AMD EPYC).", "Together these used 308 vCPU-hours.", "These runs were for 4 cuts of its faces together."]}}